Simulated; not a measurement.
{"material": "amorphous Sr₀.₆Si₀.₄O₁.₀₂N₀.₂₅ on GaN", "family": "amorphous insulators on GaN and silicon carbide", "design": {"channel": "GaN", "host": "Sr", "guest": "Si", "share": 0.4, "nitrogen": 0.2}, "what": "one periodic stack of amorphous Sr₀.₆Si₀.₄O₁.₀₂N₀.₂₅ and GaN(0001), with two interfaces", "formula": "Ga120Sr30H18N134O58Si20", "method": "Quenched from the melt with the learned potential PET-MAD, and partly relaxed in r²SCAN with the channel's inner planes held. The barriers use this stack's line-up, HSE06 edges for the channel, and dielectric-dependent PBE0 edges for the vibrating glass. The channel is two mirrored halves, whose backs are capped with hydrogen and face each other across a gap.", "check_against_measurements": {"summary": "Barriers for holes were compared with 18 photoemission values from three groups, mostly of simple oxides on GaN. A change of insulator within one group's values was 0.63 eV off, against 1.03 eV for predicting no change, but among the metal oxides alone it was hardly better than predicting no change. Barriers for electrons failed the same check (1.6 eV off, no better than no change), and oxynitrides, the interface's own dipole and the other properties are unchecked.", "properties": {"barrier for holes": {"bar": "missed, with an error in a change of 0.63 eV, where 0.5 was allowed and predicting no change gives 1.03", "least_change_taken_as_resolved": "0.65 eV"}}, "failed": {"barrier for electrons": "an error in a change of 1.63 eV, against a bar of 0.50 and 1.60 for predicting no change"}}, "known_limit": "Against 12 measured cases on GaN and SiC, ten of this method's conduction edges were within about 0.8 eV, as often high as low. MgO's was about 3 eV too low, and that of an oxide of Al and Ti 1.5 eV too high. So a change in the barrier for electrons between insulators was no better than predicting none.", "caveats": ["By our own rule, a cell is partly crystallised if its cations' strongest Bragg peak is over half a perfect crystal's. Glassy ones have 0.15 to 0.4 of it, and some lie between.", "The hybrid's gaps of these glasses can miss those of real films by about 2 eV either way. Silica's is 9.9 eV against a measured 8.9 (Afanas'ev and Stesmans, 2000), and MgO's barriers on GaN are 2.3 eV for holes and 0.1 for electrons, against a measured 1.2 and 2.8 (Supardan and colleagues, 2019)."], "quench_ps": 13.8, "partly_crystallised": false, "strongest_bragg_peak_of_the_cations": 0.306, "barriers_ev": {"electrons": 2.14, "holes": -0.482}, "r2scan_gap_at_one_k_point_ev": 0.382, "largest_force_left_ev_angstrom": 0.209, "structure_from_learned_potential": {"lattice_angstrom": [[9.567, 5.524, 0.0], [-9.567, 5.524, 0.0], [0.0, 0.0, 49.323]], "sites_fractional": [["Ga", 0.9939, 0.4953, 0.5595], ["Ga", 0.1602, 0.8264, 0.5684], ["Ga", 0.0031, 0.9955, 0.5693], ["Ga", 0.1622, 0.3301, 0.5712], ["Ga", 0.3272, 0.6574, 0.5712], ["Ga", 0.336, 0.1665, 0.5702], ["Ga", 0.5014, 0.5024, 0.5701], ["Ga", 0.6683, 0.8325, 0.5591], ["Ga", 0.4967, 0.9968, 0.573], ["Ga", 0.6696, 0.3369, 0.571], ["Ga", 0.8309, 0.6666, 0.5653], ["Ga", 0.8273, 0.1558, 0.5717], ["N", 0.1653, 0.6627, 0.5555], ["N", 0.3306, 0.9934, 0.5572], ["N", 0.1654, 0.1655, 0.5569], ["N", 0.3294, 0.4949, 0.5566], ["N", 0.4967, 0.8292, 0.5572], ["N", 0.5031, 0.3357, 0.5566], ["N", 0.6639, 0.6637, 0.5535], ["N", 0.8383, 0.9986, 0.5551], ["N", 0.6635, 0.1631, 0.5578], ["N", 0.8307, 0.5006, 0.5538], ["N", 0.0003, 0.8322, 0.5541], ["N", 0.993, 0.3258, 0.5565], ["Ga", 0.169, 0.6687, 0.5153], ["Ga", 0.3338, 0.0001, 0.5172], ["Ga", 0.1675, 0.1669, 0.5171], ["Ga", 0.333, 0.499, 0.5171], ["Ga", 0.4965, 0.8335, 0.5161], ["Ga", 0.5004, 0.3335, 0.5171], ["Ga", 0.6653, 0.6636, 0.5143], ["Ga", 0.837, 0.0026, 0.5152], ["Ga", 0.6658, 0.1661, 0.5178], ["Ga", 0.8303, 0.4991, 0.5144], ["Ga", 0.0009, 0.8343, 0.5154], ["Ga", 0.9997, 0.3294, 0.5158], ["N", 0.0, 0.5, 0.5032], ["N", 0.1667, 0.8333, 0.5032], ["N", 0.0, 0.0, 0.5032], ["N", 0.1667, 0.3333, 0.5032], ["N", 0.3333, 0.6667, 0.5032], ["N", 0.3333, 0.1667, 0.5032], ["N", 0.5, 0.5, 0.5032], ["N", 0.6667, 0.8333, 0.5032], ["N", 0.5, 0.0, 0.5032], ["N", 0.6667, 0.3333, 0.5032], ["N", 0.8333, 0.6667, 0.5032], ["N", 0.8333, 0.1667, 0.5032], ["Ga", 0.0, 0.5, 0.4635], ["Ga", 0.1667, 0.8333, 0.4635], ["Ga", 0.0, 0.0, 0.4635], ["Ga", 0.1667, 0.3333, 0.4635], ["Ga", 0.3333, 0.6667, 0.4635], ["Ga", 0.3333, 0.1667, 0.4635], ["Ga", 0.5, 0.5, 0.4635], ["Ga", 0.6667, 0.8333, 0.4635], ["Ga", 0.5, 0.0, 0.4635], ["Ga", 0.6667, 0.3333, 0.4635], ["Ga", 0.8333, 0.6667, 0.4635], ["Ga", 0.8333, 0.1667, 0.4635], ["N", 0.1667, 0.6667, 0.4506], ["N", 0.3333, 1.0, 0.4506], ["N", 0.1667, 0.1667, 0.4506], ["N", 0.3333, 0.5, 0.4506], ["N", 0.5, 0.8333, 0.4506], ["N", 0.5, 0.3333, 0.4506], ["N", 0.6667, 0.6667, 0.4506], ["N", 0.8333, 1.0, 0.4506], ["N", 0.6667, 0.1667, 0.4506], ["N", 0.8333, 0.5, 0.4506], ["N", 0.0, 0.8333, 0.4506], ["N", 1.0, 0.3333, 0.4506], ["Ga", 0.1667, 0.6667, 0.4109], ["Ga", 0.3333, 1.0, 0.4109], ["Ga", 0.1667, 0.1667, 0.4109], ["Ga", 0.3333, 0.5, 0.4109], ["Ga", 0.5, 0.8333, 0.4109], ["Ga", 0.5, 0.3333, 0.4109], ["Ga", 0.6667, 0.6667, 0.4109], ["Ga", 0.8333, 1.0, 0.4109], ["Ga", 0.6667, 0.1667, 0.4109], ["Ga", 0.8333, 0.5, 0.4109], ["Ga", 0.0, 0.8333, 0.4109], ["Ga", 1.0, 0.3333, 0.4109], ["N", 0.0, 0.5, 0.3979], ["N", 0.1667, 0.8333, 0.3979], ["N", 0.0, 0.0, 0.3979], ["N", 0.1667, 0.3333, 0.3979], ["N", 0.3333, 0.6667, 0.3979], ["N", 0.3333, 0.1667, 0.3979], ["N", 0.5, 0.5, 0.3979], ["N", 0.6667, 0.8333, 0.3979], ["N", 0.5, 0.0, 0.3979], ["N", 0.6667, 0.3333, 0.3979], ["N", 0.8333, 0.6667, 0.3979], ["N", 0.8333, 0.1667, 0.3979], ["Ga", 0.0, 0.5, 0.3582], ["Ga", 0.1667, 0.8333, 0.3582], ["Ga", 0.0, 0.0, 0.3582], ["Ga", 0.1667, 0.3333, 0.3582], ["Ga", 0.3333, 0.6667, 0.3582], ["Ga", 0.3333, 0.1667, 0.3582], ["Ga", 0.5, 0.5, 0.3582], ["Ga", 0.6667, 0.8333, 0.3582], ["Ga", 0.5, 0.0, 0.3582], ["Ga", 0.6667, 0.3333, 0.3582], ["Ga", 0.8333, 0.6667, 0.3582], ["Ga", 0.8333, 0.1667, 0.3582], ["N", 0.1667, 0.6667, 0.3452], ["N", 0.3333, 1.0, 0.3452], ["N", 0.1667, 0.1667, 0.3452], ["N", 0.3333, 0.5, 0.3452], ["N", 0.5, 0.8333, 0.3452], ["N", 0.5, 0.3333, 0.3452], ["N", 0.6667, 0.6667, 0.3452], ["N", 0.8333, 1.0, 0.3452], ["N", 0.6667, 0.1667, 0.3452], ["N", 0.8333, 0.5, 0.3452], ["N", 0.0, 0.8333, 0.3452], ["N", 1.0, 0.3333, 0.3452], ["H", 0.3333, 1.0, 0.3246], ["H", 0.1667, 0.1667, 0.3246], ["H", 0.3333, 0.5, 0.3246], ["H", 0.5, 0.8333, 0.3246], ["H", 0.6667, 0.6667, 0.3246], ["H", 0.6667, 0.1667, 0.3246], ["H", 0.8333, 0.5, 0.3246], ["H", 0.0, 0.8333, 0.3246], ["H", 1.0, 0.3333, 0.3246], ["Ga", 0.9949, 0.506, 0.9999], ["Ga", 0.1682, 0.8343, 1.0], ["Ga", 0.0026, 0.0031, 0.999], ["Ga", 0.1671, 0.3352, 0.0015], ["Ga", 0.3323, 0.6666, 0.0005], ["Ga", 0.337, 0.1643, 0.0003], ["Ga", 0.4991, 0.5004, 0.0047], ["Ga", 0.6638, 0.8342, 0.0022], ["Ga", 0.5008, 0.9982, 0.9995], ["Ga", 0.6687, 0.3397, 0.9998], ["Ga", 0.8301, 0.6701, 0.0004], ["Ga", 0.8374, 0.1707, 0.9986], ["N", 0.1656, 0.6669, 0.0126], ["N", 0.3354, 0.9983, 0.0138], ["N", 0.1699, 0.1675, 0.0128], ["N", 0.3301, 0.5008, 0.014], ["N", 0.4985, 0.8334, 0.0138], ["N", 0.5003, 0.3318, 0.0134], ["N", 0.6668, 0.6713, 0.0149], ["N", 0.8339, 0.0023, 0.0119], ["N", 0.6687, 0.1688, 0.0109], ["N", 0.8309, 0.5041, 0.0142], ["N", 0.001, 0.8362, 0.0118], ["N", 0.9989, 0.3384, 0.0123], ["Ga", 0.1664, 0.6667, 0.0525], ["Ga", 0.3337, 0.9995, 0.0529], ["Ga", 0.1674, 0.1664, 0.0526], ["Ga", 0.3323, 0.5003, 0.0535], ["Ga", 0.4996, 0.8335, 0.0532], ["Ga", 0.5002, 0.332, 0.0531], ["Ga", 0.6678, 0.6679, 0.0538], ["Ga", 0.8339, 0.0007, 0.0524], ["Ga", 0.667, 0.1669, 0.0519], ["Ga", 0.8331, 0.5005, 0.0531], ["Ga", 0.0004, 0.8338, 0.0522], ["Ga", 0.9994, 0.3343, 0.0524], ["N", 0.0, 0.5, 0.0656], ["N", 0.1667, 0.8333, 0.0656], ["N", 0.0, 0.0, 0.0656], ["N", 0.1667, 0.3333, 0.0656], ["N", 0.3333, 0.6667, 0.0656], ["N", 0.3333, 0.1667, 0.0656], ["N", 0.5, 0.5, 0.0656], ["N", 0.6667, 0.8333, 0.0656], ["N", 0.5, 0.0, 0.0656], ["N", 0.6667, 0.3333, 0.0656], ["N", 0.8333, 0.6667, 0.0656], ["N", 0.8333, 0.1667, 0.0656], ["Ga", 0.0, 0.5, 0.1053], ["Ga", 0.1667, 0.8333, 0.1053], ["Ga", 0.0, 0.0, 0.1053], ["Ga", 0.1667, 0.3333, 0.1053], ["Ga", 0.3333, 0.6667, 0.1053], ["Ga", 0.3333, 0.1667, 0.1053], ["Ga", 0.5, 0.5, 0.1053], ["Ga", 0.6667, 0.8333, 0.1053], ["Ga", 0.5, 0.0, 0.1053], ["Ga", 0.6667, 0.3333, 0.1053], ["Ga", 0.8333, 0.6667, 0.1053], ["Ga", 0.8333, 0.1667, 0.1053], ["N", 0.1667, 0.6667, 0.1183], ["N", 0.3333, 1.0, 0.1183], ["N", 0.1667, 0.1667, 0.1183], ["N", 0.3333, 0.5, 0.1183], ["N", 0.5, 0.8333, 0.1183], ["N", 0.5, 0.3333, 0.1183], ["N", 0.6667, 0.6667, 0.1183], ["N", 0.8333, 1.0, 0.1183], ["N", 0.6667, 0.1667, 0.1183], ["N", 0.8333, 0.5, 0.1183], ["N", 0.0, 0.8333, 0.1183], ["N", 1.0, 0.3333, 0.1183], ["Ga", 0.1667, 0.6667, 0.158], ["Ga", 0.3333, 1.0, 0.158], ["Ga", 0.1667, 0.1667, 0.158], ["Ga", 0.3333, 0.5, 0.158], ["Ga", 0.5, 0.8333, 0.158], ["Ga", 0.5, 0.3333, 0.158], ["Ga", 0.6667, 0.6667, 0.158], ["Ga", 0.8333, 1.0, 0.158], ["Ga", 0.6667, 0.1667, 0.158], ["Ga", 0.8333, 0.5, 0.158], ["Ga", 0.0, 0.8333, 0.158], ["Ga", 1.0, 0.3333, 0.158], ["N", 0.0, 0.5, 0.1709], ["N", 0.1667, 0.8333, 0.1709], ["N", 0.0, 0.0, 0.1709], ["N", 0.1667, 0.3333, 0.1709], ["N", 0.3333, 0.6667, 0.1709], ["N", 0.3333, 0.1667, 0.1709], ["N", 0.5, 0.5, 0.1709], ["N", 0.6667, 0.8333, 0.1709], ["N", 0.5, 0.0, 0.1709], ["N", 0.6667, 0.3333, 0.1709], ["N", 0.8333, 0.6667, 0.1709], ["N", 0.8333, 0.1667, 0.1709], ["Ga", 0.0, 0.5, 0.2106], ["Ga", 0.1667, 0.8333, 0.2106], ["Ga", 0.0, 0.0, 0.2106], ["Ga", 0.1667, 0.3333, 0.2106], ["Ga", 0.3333, 0.6667, 0.2106], ["Ga", 0.3333, 0.1667, 0.2106], ["Ga", 0.5, 0.5, 0.2106], ["Ga", 0.6667, 0.8333, 0.2106], ["Ga", 0.5, 0.0, 0.2106], ["Ga", 0.6667, 0.3333, 0.2106], ["Ga", 0.8333, 0.6667, 0.2106], ["Ga", 0.8333, 0.1667, 0.2106], ["N", 0.1667, 0.6667, 0.2236], ["N", 0.3333, 1.0, 0.2236], ["N", 0.1667, 0.1667, 0.2236], ["N", 0.3333, 0.5, 0.2236], ["N", 0.5, 0.8333, 0.2236], ["N", 0.5, 0.3333, 0.2236], ["N", 0.6667, 0.6667, 0.2236], ["N", 0.8333, 1.0, 0.2236], ["N", 0.6667, 0.1667, 0.2236], ["N", 0.8333, 0.5, 0.2236], ["N", 0.0, 0.8333, 0.2236], ["N", 1.0, 0.3333, 0.2236], ["H", 0.3333, 1.0, 0.2443], ["H", 0.1667, 0.1667, 0.2443], ["H", 0.3333, 0.5, 0.2443], ["H", 0.5, 0.8333, 0.2443], ["H", 0.6667, 0.6667, 0.2443], ["H", 0.6667, 0.1667, 0.2443], ["H", 0.8333, 0.5, 0.2443], ["H", 0.0, 0.8333, 0.2443], ["H", 1.0, 0.3333, 0.2443], ["N", 0.1438, 0.4605, 0.8337], ["Sr", 0.3459, 0.7972, 0.7514], ["Si", 0.198, 0.1148, 0.8352], ["Si", 0.6416, 0.3653, 0.7685], ["O", 0.0519, 0.1905, 0.9185], ["O", 0.9892, 0.5544, 0.6695], ["O", 0.6129, 0.1669, 0.8843], ["O", 0.1954, 0.8577, 0.9624], ["Sr", 0.2546, 0.2062, 0.7646], ["Si", 0.84, 0.6159, 0.89], ["O", 0.864, 0.3617, 0.7104], ["O", 0.3178, 0.2218, 0.7161], ["O", 0.7485, 0.7927, 0.8438], ["O", 0.1872, 0.8174, 0.6754], ["Sr", 0.0264, 0.2466, 0.705], ["Sr", 0.8188, 0.0135, 0.8208], ["N", 0.1682, 0.0115, 0.8077], ["O", 0.3178, 0.8779, 0.7963], ["Sr", 0.3483, 0.7002, 0.8269], ["O", 0.7255, 0.3787, 0.6059], ["Si", 0.8232, 0.5255, 0.9498], ["N", 0.4913, 0.6686, 0.8669], ["Si", 0.2003, 0.4819, 0.7629], ["O", 0.6834, 0.5862, 0.8779], ["O", 0.3435, 0.6792, 0.9626], ["O", 0.5257, 0.5462, 0.606], ["Sr", 0.152, 0.9798, 0.7037], ["O", 0.3024, 0.1529, 0.6652], ["O", 0.3233, 0.6144, 0.7805], ["O", 0.7219, 0.3576, 0.667], ["O", 0.9262, 0.7843, 0.8946], ["O", 0.2903, 0.4377, 0.7424], ["O", 0.169, 0.9002, 0.7563], ["Sr", 0.9971, 0.1288, 0.6385], ["O", 0.818, 0.1091, 0.6071], ["Sr", 0.8448, 0.2502, 0.7565], ["O", 0.3468, 0.1708, 0.6064], ["Sr", 0.6921, 0.5379, 0.6395], ["Si", 0.8732, 0.3906, 0.6781], ["O", 0.872, 0.1793, 0.96], ["Si", 0.3428, 0.9923, 0.9512], ["O", 0.797, 0.4187, 0.7814], ["Sr", 0.091, 0.5119, 0.6266], ["O", 0.4933, 0.9797, 0.6101], ["Sr", 0.5239, 0.5871, 0.7687], ["O", 0.5624, 0.9892, 0.8439], ["Si", 0.6865, 0.9307, 0.7482], ["N", 0.5716, 0.5192, 0.8282], ["Si", 0.1723, 0.8817, 0.7898], ["O", 0.14, 0.3316, 0.6081], ["N", 0.503, 0.3129, 0.7894], ["O", 0.5979, 0.6298, 0.9226], ["Si", 0.6864, 0.1213, 0.8603], ["O", 0.4889, 0.4143, 0.6799], ["O", 0.9949, 0.0465, 0.6845], ["Si", 0.4787, 0.8138, 0.9479], ["Si", 0.6394, 0.6503, 0.9532], ["Si", 0.0178, 0.717, 0.6745], ["N", 0.4872, 0.9704, 0.9601], ["Si", 0.3808, 0.6802, 0.8892], ["O", 0.1061, 0.7856, 0.6054], ["Sr", 0.3706, 0.9755, 0.8739], ["O", 0.1248, 0.553, 0.7456], ["O", 0.8285, 0.6915, 0.6017], ["N", 0.6775, 0.9883, 0.7788], ["O", 0.7562, 0.2487, 0.8379], ["O", 0.7007, 0.3705, 0.9623], ["Si", 0.3306, 0.2813, 0.6852], ["Sr", 0.6882, 0.1954, 0.9311], ["Sr", 0.6856, 0.1872, 0.6306], ["N", 0.0814, 0.3352, 0.7815], ["O", 0.0383, 0.7278, 0.7985], ["Sr", 0.5486, 0.7781, 0.6217], ["O", 0.6625, 0.4877, 0.7468], ["Sr", 0.354, 0.423, 0.9304], ["O", 0.8958, 0.5732, 0.8625], ["O", 0.3745, 0.2382, 0.8387], ["O", 0.9492, 0.7255, 0.7036], ["Sr", 0.057, 0.312, 0.8742], ["O", 0.0097, 0.0381, 0.9616], ["N", 0.0954, 0.1904, 0.8327], ["O", 0.3102, 0.6556, 0.6078], ["O", 0.804, 0.0896, 0.8725], ["O", 0.2604, 0.5304, 0.9036], ["N", 0.9422, 0.7635, 0.6499], ["Sr", 0.2956, 0.9754, 0.6341], ["Sr", 0.9489, 0.6248, 0.7484], ["Sr", 0.3454, 0.3549, 0.6288], ["O", 0.3157, 0.9937, 0.9193], ["Sr", 0.5397, 0.0911, 0.7994], ["O", 0.9275, 0.2994, 0.6612], ["Si", 0.6122, 0.6388, 0.8524], ["O", 0.1538, 0.3208, 0.9639], ["N", 0.837, 0.5142, 0.916], ["Sr", 0.7102, 0.8445, 0.8946], ["Sr", 0.9494, 0.4869, 0.8196], ["O", 0.364, 0.14, 0.9637], ["O", 0.0069, 0.9595, 0.607], ["Sr", 0.4265, 0.5915, 0.6966], ["O", 0.2809, 0.7342, 0.8747], ["Si", 0.1504, 0.3424, 0.8136], ["Si", 0.0182, 0.1832, 0.9505], ["Sr", 0.148, 0.6545, 0.9264], ["Sr", 0.7899, 0.838, 0.6938], ["N", 0.5754, 0.7786, 0.7338], ["Si", 0.972, 0.8017, 0.6171], ["O", 0.1692, 0.0247, 0.8637], ["O", 0.5059, 0.5182, 0.9681], ["Sr", 0.0947, 0.9899, 0.9149], ["O", 0.6059, 0.2195, 0.7526], ["N", 0.7922, 0.6559, 0.9624], ["O", 0.234, 0.3506, 0.6767], ["O", 0.5961, 0.724, 0.6635], ["N", 0.4726, 0.8069, 0.9144], ["O", 0.8193, 0.0428, 0.7302], ["Si", 0.4477, 0.3693, 0.8155], ["O", 0.9717, 0.5452, 0.9636], ["Sr", 0.6393, 0.3684, 0.8588], ["Sr", 0.5977, 0.3177, 0.7091], ["Sr", 0.9773, 0.8059, 0.8416], ["O", 0.6248, 0.7994, 0.9627], ["O", 0.3152, 0.3799, 0.8034]]}, "structure_after_r2scan": {"lattice_angstrom": [[9.567, 5.524, 0.0], [-9.567, 5.524, 0.0], [0.0, 0.0, 49.323]], "sites_fractional": [["Ga", 0.9963, 0.4964, 0.5614], ["Ga", 0.1626, 0.8295, 0.5684], ["Ga", 0.9995, 0.9926, 0.57], ["Ga", 0.1674, 0.3296, 0.5718], ["Ga", 0.3262, 0.6586, 0.5716], ["Ga", 0.3285, 0.1579, 0.5695], ["Ga", 0.5016, 0.5052, 0.5702], ["Ga", 0.6679, 0.8316, 0.5596], ["Ga", 0.5008, 0.9977, 0.5729], ["Ga", 0.659, 0.332, 0.5721], ["Ga", 0.8325, 0.6643, 0.5663], ["Ga", 0.8329, 0.1621, 0.5717], ["N", 0.1651, 0.6641, 0.5555], ["N", 0.3341, 0.9922, 0.5564], ["N", 0.1609, 0.1616, 0.5565], ["N", 0.3305, 0.4974, 0.5565], ["N", 0.497, 0.8286, 0.557], ["N", 0.4951, 0.3328, 0.5567], ["N", 0.6673, 0.6642, 0.5538], ["N", 0.8363, 0.9992, 0.5557], ["N", 0.6662, 0.1657, 0.5579], ["N", 0.828, 0.4945, 0.5553], ["N", 0.9994, 0.831, 0.5542], ["N", 0.9996, 0.3297, 0.5567], ["Ga", 0.1685, 0.6684, 0.5157], ["Ga", 0.3343, 0.9997, 0.517], ["Ga", 0.1665, 0.1665, 0.5172], ["Ga", 0.3327, 0.4992, 0.5173], ["Ga", 0.4964, 0.8333, 0.5164], ["Ga", 0.4991, 0.3331, 0.5173], ["Ga", 0.6659, 0.6637, 0.5147], ["Ga", 0.8369, 0.0029, 0.5157], ["Ga", 0.6661, 0.1667, 0.5181], ["Ga", 0.8303, 0.4982, 0.5155], ["Ga", 0.0007, 0.8343, 0.5157], ["Ga", 0.0006, 0.3306, 0.5163], ["N", 0.0, 0.5, 0.5032], ["N", 0.1667, 0.8333, 0.5032], ["N", 0.0, 0.0, 0.5032], ["N", 0.1667, 0.3333, 0.5032], ["N", 0.3333, 0.6667, 0.5032], ["N", 0.3333, 0.1667, 0.5032], ["N", 0.5, 0.5, 0.5032], ["N", 0.6667, 0.8333, 0.5032], ["N", 0.5, 0.0, 0.5032], ["N", 0.6667, 0.3333, 0.5032], ["N", 0.8333, 0.6667, 0.5032], ["N", 0.8333, 0.1667, 0.5032], ["Ga", 0.0, 0.5, 0.4635], ["Ga", 0.1667, 0.8333, 0.4635], ["Ga", 0.0, 0.0, 0.4635], ["Ga", 0.1667, 0.3333, 0.4635], ["Ga", 0.3333, 0.6667, 0.4635], ["Ga", 0.3333, 0.1667, 0.4635], ["Ga", 0.5, 0.5, 0.4635], ["Ga", 0.6667, 0.8333, 0.4635], ["Ga", 0.5, 0.0, 0.4635], ["Ga", 0.6667, 0.3333, 0.4635], ["Ga", 0.8333, 0.6667, 0.4635], ["Ga", 0.8333, 0.1667, 0.4635], ["N", 0.1667, 0.6667, 0.4506], ["N", 0.3333, 1.0, 0.4506], ["N", 0.1667, 0.1667, 0.4506], ["N", 0.3333, 0.5, 0.4506], ["N", 0.5, 0.8333, 0.4506], ["N", 0.5, 0.3333, 0.4506], ["N", 0.6667, 0.6667, 0.4506], ["N", 0.8333, 1.0, 0.4506], ["N", 0.6667, 0.1667, 0.4506], ["N", 0.8333, 0.5, 0.4506], ["N", 0.0, 0.8333, 0.4506], ["N", 1.0, 0.3333, 0.4506], ["Ga", 0.1667, 0.6667, 0.4109], ["Ga", 0.3333, 1.0, 0.4109], ["Ga", 0.1667, 0.1667, 0.4109], ["Ga", 0.3333, 0.5, 0.4109], ["Ga", 0.5, 0.8333, 0.4109], ["Ga", 0.5, 0.3333, 0.4109], ["Ga", 0.6667, 0.6667, 0.4109], ["Ga", 0.8333, 1.0, 0.4109], ["Ga", 0.6667, 0.1667, 0.4109], ["Ga", 0.8333, 0.5, 0.4109], ["Ga", 0.0, 0.8333, 0.4109], ["Ga", 1.0, 0.3333, 0.4109], ["N", 0.0, 0.5, 0.3979], ["N", 0.1667, 0.8333, 0.3979], ["N", 0.0, 0.0, 0.3979], ["N", 0.1667, 0.3333, 0.3979], ["N", 0.3333, 0.6667, 0.3979], ["N", 0.3333, 0.1667, 0.3979], ["N", 0.5, 0.5, 0.3979], ["N", 0.6667, 0.8333, 0.3979], ["N", 0.5, 0.0, 0.3979], ["N", 0.6667, 0.3333, 0.3979], ["N", 0.8333, 0.6667, 0.3979], ["N", 0.8333, 0.1667, 0.3979], ["Ga", 0.0, 0.5, 0.3582], ["Ga", 0.1667, 0.8333, 0.3582], ["Ga", 0.0, 0.0, 0.3582], ["Ga", 0.1667, 0.3333, 0.3582], ["Ga", 0.3333, 0.6667, 0.3582], ["Ga", 0.3333, 0.1667, 0.3582], ["Ga", 0.5, 0.5, 0.3582], ["Ga", 0.6667, 0.8333, 0.3582], ["Ga", 0.5, 0.0, 0.3582], ["Ga", 0.6667, 0.3333, 0.3582], ["Ga", 0.8333, 0.6667, 0.3582], ["Ga", 0.8333, 0.1667, 0.3582], ["N", 0.1667, 0.6667, 0.3452], ["N", 0.3333, 1.0, 0.3452], ["N", 0.1667, 0.1667, 0.3452], ["N", 0.3333, 0.5, 0.3452], ["N", 0.5, 0.8333, 0.3452], ["N", 0.5, 0.3333, 0.3452], ["N", 0.6667, 0.6667, 0.3452], ["N", 0.8333, 1.0, 0.3452], ["N", 0.6667, 0.1667, 0.3452], ["N", 0.8333, 0.5, 0.3452], ["N", 0.0, 0.8333, 0.3452], ["N", 1.0, 0.3333, 0.3452], ["H", 0.3333, 1.0, 0.3246], ["H", 0.1667, 0.1667, 0.3246], ["H", 0.3333, 0.5, 0.3246], ["H", 0.5, 0.8333, 0.3246], ["H", 0.6667, 0.6667, 0.3246], ["H", 0.6667, 0.1667, 0.3246], ["H", 0.8333, 0.5, 0.3246], ["H", 0.0, 0.8333, 0.3246], ["H", 1.0, 0.3333, 0.3246], ["Ga", 0.9962, 0.508, 0.9994], ["Ga", 0.1695, 0.8366, 0.9994], ["Ga", 0.0038, 0.0053, 0.9985], ["Ga", 0.1686, 0.3374, 0.0011], ["Ga", 0.3334, 0.6686, 0.0002], ["Ga", 0.3378, 0.1659, 0.9999], ["Ga", 0.4994, 0.5017, 0.0033], ["Ga", 0.6645, 0.8353, 0.0016], ["Ga", 0.5018, 0.0006, 0.9992], ["Ga", 0.6704, 0.3409, 0.9987], ["Ga", 0.8306, 0.6706, 0.0001], ["Ga", 0.8389, 0.1728, 0.9977], ["N", 0.1668, 0.6691, 0.0125], ["N", 0.3363, 0.0002, 0.0138], ["N", 0.1711, 0.1693, 0.0127], ["N", 0.3318, 0.5028, 0.0139], ["N", 0.5, 0.8354, 0.0137], ["N", 0.5021, 0.3341, 0.0129], ["N", 0.6667, 0.6721, 0.0146], ["N", 0.8346, 0.0038, 0.0117], ["N", 0.6707, 0.171, 0.0108], ["N", 0.8317, 0.5049, 0.014], ["N", 0.0019, 0.838, 0.0116], ["N", 0.0001, 0.3401, 0.0121], ["Ga", 0.1664, 0.6669, 0.0522], ["Ga", 0.3338, 0.9998, 0.0527], ["Ga", 0.1676, 0.1666, 0.0523], ["Ga", 0.3326, 0.5005, 0.0531], ["Ga", 0.4998, 0.8338, 0.0529], ["Ga", 0.5005, 0.3325, 0.0526], ["Ga", 0.6675, 0.6678, 0.0534], ["Ga", 0.8339, 0.001, 0.052], ["Ga", 0.6675, 0.1674, 0.0515], ["Ga", 0.8329, 0.5004, 0.0528], ["Ga", 0.0005, 0.8341, 0.0519], ["Ga", 0.9994, 0.3345, 0.0521], ["N", 0.0, 0.5, 0.0656], ["N", 0.1667, 0.8333, 0.0656], ["N", 0.0, 0.0, 0.0656], ["N", 0.1667, 0.3333, 0.0656], ["N", 0.3333, 0.6667, 0.0656], ["N", 0.3333, 0.1667, 0.0656], ["N", 0.5, 0.5, 0.0656], ["N", 0.6667, 0.8333, 0.0656], ["N", 0.5, 0.0, 0.0656], ["N", 0.6667, 0.3333, 0.0656], ["N", 0.8333, 0.6667, 0.0656], ["N", 0.8333, 0.1667, 0.0656], ["Ga", 0.0, 0.5, 0.1053], ["Ga", 0.1667, 0.8333, 0.1053], ["Ga", 0.0, 0.0, 0.1053], ["Ga", 0.1667, 0.3333, 0.1053], ["Ga", 0.3333, 0.6667, 0.1053], ["Ga", 0.3333, 0.1667, 0.1053], ["Ga", 0.5, 0.5, 0.1053], ["Ga", 0.6667, 0.8333, 0.1053], ["Ga", 0.5, 0.0, 0.1053], ["Ga", 0.6667, 0.3333, 0.1053], ["Ga", 0.8333, 0.6667, 0.1053], ["Ga", 0.8333, 0.1667, 0.1053], ["N", 0.1667, 0.6667, 0.1183], ["N", 0.3333, 1.0, 0.1183], ["N", 0.1667, 0.1667, 0.1183], ["N", 0.3333, 0.5, 0.1183], ["N", 0.5, 0.8333, 0.1183], ["N", 0.5, 0.3333, 0.1183], ["N", 0.6667, 0.6667, 0.1183], ["N", 0.8333, 1.0, 0.1183], ["N", 0.6667, 0.1667, 0.1183], ["N", 0.8333, 0.5, 0.1183], ["N", 0.0, 0.8333, 0.1183], ["N", 1.0, 0.3333, 0.1183], ["Ga", 0.1667, 0.6667, 0.158], ["Ga", 0.3333, 1.0, 0.158], ["Ga", 0.1667, 0.1667, 0.158], ["Ga", 0.3333, 0.5, 0.158], ["Ga", 0.5, 0.8333, 0.158], ["Ga", 0.5, 0.3333, 0.158], ["Ga", 0.6667, 0.6667, 0.158], ["Ga", 0.8333, 1.0, 0.158], ["Ga", 0.6667, 0.1667, 0.158], ["Ga", 0.8333, 0.5, 0.158], ["Ga", 0.0, 0.8333, 0.158], ["Ga", 1.0, 0.3333, 0.158], ["N", 0.0, 0.5, 0.1709], ["N", 0.1667, 0.8333, 0.1709], ["N", 0.0, 0.0, 0.1709], ["N", 0.1667, 0.3333, 0.1709], ["N", 0.3333, 0.6667, 0.1709], ["N", 0.3333, 0.1667, 0.1709], ["N", 0.5, 0.5, 0.1709], ["N", 0.6667, 0.8333, 0.1709], ["N", 0.5, 0.0, 0.1709], ["N", 0.6667, 0.3333, 0.1709], ["N", 0.8333, 0.6667, 0.1709], ["N", 0.8333, 0.1667, 0.1709], ["Ga", 0.0, 0.5, 0.2106], ["Ga", 0.1667, 0.8333, 0.2106], ["Ga", 0.0, 0.0, 0.2106], ["Ga", 0.1667, 0.3333, 0.2106], ["Ga", 0.3333, 0.6667, 0.2106], ["Ga", 0.3333, 0.1667, 0.2106], ["Ga", 0.5, 0.5, 0.2106], ["Ga", 0.6667, 0.8333, 0.2106], ["Ga", 0.5, 0.0, 0.2106], ["Ga", 0.6667, 0.3333, 0.2106], ["Ga", 0.8333, 0.6667, 0.2106], ["Ga", 0.8333, 0.1667, 0.2106], ["N", 0.1667, 0.6667, 0.2236], ["N", 0.3333, 1.0, 0.2236], ["N", 0.1667, 0.1667, 0.2236], ["N", 0.3333, 0.5, 0.2236], ["N", 0.5, 0.8333, 0.2236], ["N", 0.5, 0.3333, 0.2236], ["N", 0.6667, 0.6667, 0.2236], ["N", 0.8333, 1.0, 0.2236], ["N", 0.6667, 0.1667, 0.2236], ["N", 0.8333, 0.5, 0.2236], ["N", 0.0, 0.8333, 0.2236], ["N", 1.0, 0.3333, 0.2236], ["H", 0.3333, 1.0, 0.2443], ["H", 0.1667, 0.1667, 0.2443], ["H", 0.3333, 0.5, 0.2443], ["H", 0.5, 0.8333, 0.2443], ["H", 0.6667, 0.6667, 0.2443], ["H", 0.6667, 0.1667, 0.2443], ["H", 0.8333, 0.5, 0.2443], ["H", 0.0, 0.8333, 0.2443], ["H", 1.0, 0.3333, 0.2443], ["N", 0.1613, 0.4589, 0.8331], ["Sr", 0.3493, 0.7892, 0.7522], ["Si", 0.2037, 0.1241, 0.8364], ["Si", 0.6468, 0.3674, 0.7732], ["O", 0.0626, 0.1996, 0.9183], ["O", 0.0039, 0.5536, 0.6715], ["O", 0.6145, 0.2072, 0.8798], ["O", 0.1978, 0.8624, 0.9621], ["Sr", 0.2626, 0.195, 0.7657], ["Si", 0.8399, 0.6173, 0.8891], ["O", 0.87, 0.3624, 0.7128], ["O", 0.3247, 0.2285, 0.7158], ["O", 0.7505, 0.8049, 0.8453], ["O", 0.2005, 0.814, 0.6767], ["Sr", 0.0485, 0.2508, 0.7078], ["Sr", 0.8084, 0.0236, 0.8212], ["N", 0.2164, 0.0284, 0.8103], ["O", 0.3066, 0.8483, 0.7966], ["Sr", 0.3647, 0.6856, 0.8269], ["O", 0.657, 0.3512, 0.6083], ["Si", 0.8263, 0.5274, 0.9492], ["N", 0.4988, 0.6787, 0.8694], ["Si", 0.1946, 0.4774, 0.762], ["O", 0.6832, 0.5759, 0.8747], ["O", 0.3443, 0.6829, 0.9627], ["O", 0.5285, 0.5553, 0.6057], ["Sr", 0.1716, 0.9801, 0.7054], ["O", 0.3267, 0.1524, 0.6655], ["O", 0.3299, 0.6032, 0.7786], ["O", 0.7361, 0.3634, 0.6687], ["O", 0.9186, 0.7861, 0.8944], ["O", 0.2654, 0.4357, 0.7368], ["O", 0.1926, 0.9245, 0.7577], ["Sr", 0.0185, 0.1298, 0.6399], ["O", 0.8501, 0.1476, 0.6075], ["Sr", 0.8438, 0.2481, 0.7587], ["O", 0.3076, 0.1286, 0.6051], ["Sr", 0.6999, 0.5472, 0.6428], ["Si", 0.8846, 0.3912, 0.6805], ["O", 0.8771, 0.1846, 0.9595], ["Si", 0.3462, 0.9966, 0.9508], ["O", 0.8023, 0.4201, 0.786], ["Sr", 0.1411, 0.4936, 0.6364], ["O", 0.5112, 0.984, 0.6097], ["Sr", 0.5403, 0.5997, 0.772], ["O", 0.5955, 0.0235, 0.8435], ["Si", 0.6917, 0.9284, 0.7484], ["N", 0.5568, 0.5458, 0.8256], ["Si", 0.1822, 0.8884, 0.7911], ["O", 0.1718, 0.3311, 0.6087], ["N", 0.5197, 0.3174, 0.7965], ["O", 0.6055, 0.6343, 0.9215], ["Si", 0.7052, 0.1499, 0.8635], ["O", 0.5027, 0.415, 0.6804], ["O", 0.0161, 0.0498, 0.6862], ["Si", 0.4782, 0.818, 0.9481], ["Si", 0.6402, 0.6509, 0.9524], ["Si", 0.0305, 0.7165, 0.6755], ["N", 0.489, 0.9746, 0.9603], ["Si", 0.3832, 0.6941, 0.8892], ["O", 0.1178, 0.8017, 0.605], ["Sr", 0.379, 0.9959, 0.8723], ["O", 0.1183, 0.5628, 0.7502], ["O", 0.8396, 0.6709, 0.6029], ["N", 0.6651, 0.9804, 0.7783], ["O", 0.8217, 0.2703, 0.8434], ["O", 0.7057, 0.3703, 0.9615], ["Si", 0.3433, 0.2812, 0.6843], ["Sr", 0.6966, 0.2023, 0.9265], ["Sr", 0.6978, 0.1936, 0.6323], ["N", 0.0791, 0.3293, 0.7801], ["O", 0.0301, 0.7481, 0.7974], ["Sr", 0.5504, 0.7752, 0.6226], ["O", 0.6661, 0.4882, 0.7509], ["Sr", 0.3531, 0.4327, 0.9272], ["O", 0.9101, 0.5892, 0.8615], ["O", 0.3686, 0.263, 0.8426], ["O", 0.9608, 0.7276, 0.7043], ["Sr", 0.0519, 0.3185, 0.8729], ["O", 0.0135, 0.0432, 0.9614], ["N", 0.0829, 0.1748, 0.8299], ["O", 0.3102, 0.6634, 0.608], ["O", 0.7871, 0.1083, 0.8858], ["O", 0.2561, 0.5455, 0.9028], ["N", 0.9568, 0.7645, 0.6507], ["Sr", 0.3063, 0.9614, 0.6352], ["Sr", 0.9462, 0.6301, 0.7508], ["Sr", 0.3804, 0.3349, 0.6269], ["O", 0.3187, 0.9959, 0.9188], ["Sr", 0.5137, 0.074, 0.7997], ["O", 0.9388, 0.2974, 0.6644], ["Si", 0.614, 0.6489, 0.8533], ["O", 0.1592, 0.3263, 0.9638], ["N", 0.8459, 0.522, 0.9156], ["Sr", 0.7116, 0.8565, 0.8964], ["Sr", 0.9942, 0.5171, 0.819], ["O", 0.3643, 0.1424, 0.9635], ["O", 0.9793, 0.9433, 0.6071], ["Sr", 0.4441, 0.5887, 0.6985], ["O", 0.2967, 0.7538, 0.8717], ["Si", 0.1475, 0.3341, 0.8124], ["Si", 0.0241, 0.1893, 0.95], ["Sr", 0.1448, 0.6636, 0.9255], ["Sr", 0.805, 0.8449, 0.6952], ["N", 0.5893, 0.7752, 0.7335], ["Si", 0.9767, 0.7981, 0.6177], ["O", 0.1701, 0.0344, 0.8651], ["O", 0.5034, 0.5196, 0.9667], ["Sr", 0.0963, 0.9929, 0.9146], ["O", 0.6045, 0.2233, 0.7559], ["N", 0.7913, 0.6548, 0.9624], ["O", 0.2463, 0.3466, 0.6727], ["O", 0.6101, 0.7228, 0.6639], ["N", 0.4721, 0.8149, 0.9149], ["O", 0.8278, 0.0423, 0.7314], ["Si", 0.4422, 0.3796, 0.8177], ["O", 0.975, 0.5502, 0.9635], ["Sr", 0.6789, 0.3948, 0.8458], ["Sr", 0.6106, 0.3246, 0.7119], ["Sr", 0.9798, 0.8225, 0.8428], ["O", 0.6253, 0.8004, 0.9624], ["O", 0.3101, 0.3661, 0.8005]]}, "definitions": "The barrier for holes is the channel's valence edge less the insulator's, and that for electrons is the insulator's conduction edge less the channel's. By our own rule, the glass's valence edge passes over one filled level for every 20 anions, which in oxides usually puts it 0.2 to 0.7 eV under the highest, and with nitrogen can put it further. Its conduction edge passes over up to as many empty levels that are spread over fewer than ten atoms.", "run_times": ["r²SCAN and HSE06 on the channel's crystal (4 atoms): 11 s on 16 vCPUs (Intel Xeon).", "melt, quench and vibrations of the glass with PET-MAD, 6 runs (109 atoms): 2,587 to 2,991 s each on 4 vCPUs (AMD EPYC).", "r²SCAN relaxation of the glass in the DFT code, 6 runs (109 atoms): 108 to 742 s each on 16 vCPUs (AMD EPYC, Intel Xeon).", "levels of the glass in the DFT code, once with HSE06 and twice with dielectric-dependent PBE0, 6 runs (109 atoms): 178 to 311 s each on 16 vCPUs (AMD EPYC).", "melt and quench of the insulator on the channel with PET-MAD, 10 runs (290 atoms): 871 to 2,170 s each on 16 vCPUs (AMD EPYC, Intel Xeon).", "r²SCAN relaxation of the stack in the DFT code, 10 runs (380 atoms): 400 to 1,351 s each on 16 vCPUs (AMD EPYC, Intel Xeon)."]}